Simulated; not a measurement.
{"formula": "MgZn2O3", "space_group": "Imm2", "property": "point defect", "of": {"defect": "interstitial Mg"}, "method": {"name": "HSE06 supercell at one k-point, with the atoms held where r²SCAN left them after a search in PBEsol, and corrected for its size", "program": "VASP 6.6.1, with our DFT code for the band gap and the permittivities, and pydefect 0.10.1 for the correction"}, "notes": ["Charges from +2 to 0 were calculated, in a supercell of 54 atoms whose images lie 9.6 Å apart. There, at one mean-value k-point, away from Γ, VASP relaxed six defect structures with PBEsol, and then, with r²SCAN, the best at each charge that the defect held. A relaxation stops, often at its first step in the second functional, once it is predicted to gain under 4 meV more in the first or 8 meV in the second, and that gain is counted. One that runs out of steps may have up to 50 meV left. The size correction (after Kumagai and Oba) uses a static permittivity of 7.5 to 7.8 by axis.", "Only its likeliest places were calculated, so a lower one may have been missed. Only the nearest neighbours are listed, so longer bonds may be left out.", "The remaining notes are on the crystal's structure and ground state.", "The gap of an oxide of Zn, Cd, In or tetravalent Sn in r²SCAN is often half the real one."], "caution": "Some of these results are doubtful; see the notes after them.", "structure": {"cell": {"a": 3.231, "b": 9.662, "c": 4.536}, "sites": [["Mg", "2a", 0, 0, 0], ["Zn", "4d", 0, 0.3333, 0.9961], ["O", "2b", 0, 0.5, 0.7443], ["O", "4d", 0, 0.1656, 0.7481]], "relaxed_in": "r²SCAN", "starting_structure": "a calculated one from the Alexandria database"}, "values": {"host_band_gap_eV": 3.21, "stable_charges": null, "transition_levels": [{"charges": "+2/+1", "above_valence_band_eV": null, "below_conduction_band_eV": null}, {"charges": "+1/0", "above_valence_band_eV": null, "below_conduction_band_eV": null}]}, "ground_state": {"method": "r²SCAN", "program": "our DFT code", "energy_above_hull_meV_per_atom": 47, "magnetic_order": "none"}, "notes_on_the_results": {"notes": ["VASP then ran HSE06 on two of the defect's structures and on the perfect cell, with the atoms held. Those are the states that were stable in r²SCAN or might become so, and the hybrid hasn't tested any other charge. The valence-band top is the perfect cell's highest level, moved by r²SCAN's step from its k-point to the true top, and the gap of 3.2 eV is HSE06's by our DFT code.", "As the Fermi level rises through the gap, the defect's charge seems to go from +2 to +1, then 0. (+2/+1) isn't settled: at a charge of +1, no state was found that holds its electron, but with a calculated band mass of 0.27 free-electron masses that would be bound too tightly for a hydrogen-like model. (+1/0) isn't settled: at a charge of +1, no state was found that holds its electron, but with a calculated band mass of 0.27 free-electron masses that would be bound too tightly for a hydrogen-like model. It isn't known whether the defect can turn negative.", "Counting from the valence-band top, the study from r²SCAN's energies, in the same gap, has (+2/+1) not settled; (+1/0) not settled. Not all of that study's levels are settled.", "At a charge of +2, it has 4 O at 1.90 Å.", "In HSE06 some of the charge is in a band at a charge of +1, so that state is left out.", "These further numbers aren't settled. A state at a charge of +1 isn't counted, since some of the charge is in a band. If it is counted, then by HSE06's own states, at +2 and +1, (+2/+1) lies 0.17 eV below the conduction-band bottom. The energy of so spread an electron depends on the cell. At its one k-point, the perfect crystal's lowest empty level lies 0.97 eV above the conduction-band bottom, and the electron gains up to 0.21 eV by exchange with itself.", "HSE06 often makes so wide a gap too narrow, by a few tenths of an eV or, in the widest, by over 2 eV, so levels may lie further from one edge or both than is given, and one just inside the true gap may be missed."], "on_the_method": {"known_error": "This sort of defect wasn't checked systematically, but donors' levels deeper than 0.1 eV were 0.3 eV from measured ones on average, and anion vacancies' 0.5 eV."}}, "run_times": {"this_property": ["Our DFT code, r²SCAN single point (6 atoms, 128 k-points): 6 s on 4 vCPUs (AMD EPYC).", "Our DFT code, HSE06 single point with band energies (6 atoms, 135 k-points, bands at 1 k-point): 20 s on 16 vCPUs (AMD EPYC).", "Our DFT code, r²SCAN single point with band energies (6 atoms, 243 k-points, bands at 4 k-points): 9 s on 4 vCPUs (AMD EPYC).", "Our DFT code, r²SCAN DFPT Γ-point phonons, permittivity and Born charges with their ground state (6 atoms, 192 k-points, further k-points of its own for the field's response): 48 s on 4 vCPUs (Intel Xeon 6975P-C).", "pydefect, finite-size charge corrections, 7 runs: 2 to 3 s each on 4 vCPUs, summing to 18 s.", "Its runs, timed or not, include those on the perfect crystal, and the semilocal search for the defect's structures."]}}